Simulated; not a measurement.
{"material": "amorphous SiO₂/largely crystalline HfO₂ with an oxide layer of 75% Ce and 25% Lu", "family": "dipole layers between amorphous silica and largely crystalline hafnia", "design": {"dopant": "Lu", "codopant": "Ce", "share": 75}, "added_cations_1e14_per_cm2": {"Ce": 5.44, "Lu": 1.81}, "method": "Learned potentials made this structure. NEP89 quenched the two films, and PET-MAD relaxed them, and then, with every mass set to 25 u, melted the middle of the stack at 5000 K, held it at 3200 K for 4.5 ps, cooled it to 1400 K in 9 ps and then to 100 K, and relaxed it. r²SCAN at 500 eV (PAW, Γ point, dipole correction) then relaxed it for up to 12 steps, towards 0.12 eV/Å. Atoms tagged 0 stayed where the potentials put them, and those tagged 2 moved as one body. The undoped stacks' and crystalline oxides' values were calculated beforehand in the DFT code, with the same PAW files. A threshold shift is the vacuum step of a blank, which is the same stack with a layer of HfO₂, less this stack's.", "check_against_measurements": "This method missed its check: for six elements, differences between mean shifts were 0.32 V off, where 0.25 was allowed and predicting no change gives 0.44. That supports a large change's direction, and not its size. The other quantities are unchecked. No measured shift was compared for Ce. No measured shift was compared for Lu.", "limits": "There is no silicon channel, gate metal or fixed charge, and the layer was put at the interface by hand. The potentials have no explicit long-range electrostatics. PET-MAD's energies favour large dipoles more than r²SCAN's do, so it probably exaggerates differences between layers. The slab's free faces can set its gap. The melt's height is fixed by an assumed volume for each oxide, which the added thickness mostly repeats.", "note": "This is one small glass. Its step scatters from glass to glass by 0.6 to 1.2 V, depending on the layer, so only the mean of many is a prediction. A state's shares are as the DFT code divides it among the atoms, and another division would give other shares.", "zero_of_the_shifts": "The blank only adds HfO₂ to HfO₂, which should shift nothing, yet its vacuum step lies 0.26 ± 0.05 V from that of the stack with no layer, for an unknown cause. So the zero of these shifts is unsure by about that much, and those from the blank were mostly more negative than the measured ones.", "threshold_shift_of_all_cells_V": {"mean": -0.427, "standard_error": 0.062, "cells": 127, "mean_from_the_stack_with_no_layer": -0.159}, "r2SCAN": {"vacuum_step_hafnia_less_silica_eV": -0.918, "slab_gap_eV": 0.875, "highest_filled_state_shares": {"O": 0.72, "Si": 0.01, "Hf": 0.0, "Ce": 0.27, "Lu": 0.0}, "lowest_empty_state_shares": {"O": 0.03, "Si": 0.0, "Hf": 0.0, "Ce": 0.97, "Lu": 0.0}, "threshold_shift_V": -0.451, "largest_force_left_eV_per_angstrom": 0.099, "dopants": {"Ce": {"effective_coordination_number": 4.06, "oxygen_bond_angstrom": 2.13, "share_of_its_oxygens_on_Si": 0.29, "share_of_its_oxygens_on_Hf": 0.58}, "Lu": {"effective_coordination_number": 5.53, "oxygen_bond_angstrom": 2.22, "share_of_its_oxygens_on_Si": 0.64, "share_of_its_oxygens_on_Hf": 0.55}}, "Si_O_Si_bridges": 40, "oxygens_on_one_Si": 16, "O_O_bonds": 0}, "structure_from_the_learned_potentials": {"cell_angstrom": [10.5, 10.5, 29.0], "elements": "O O Si O O O O Si Si O O Si O O O Si O O Si Si Si O O Si O O O Si O O Si Si O O O O O Si Si O O O Si Si O O Si O O Si O O O O O O O O O Si O Si Si O O O O Si Si O O Si Hf O O O Hf Hf O O O Hf O Hf O Hf Hf O O Hf Hf O O O O Hf O O O O Hf Hf O Hf Hf O O O O O O O O O Hf Hf Hf Hf O O O O O Hf O O Hf O O O O Hf O O O Hf Hf O O O Hf O O O Ce O O O O O Ce O Lu O O Lu Ce O O O O O O Ce O Ce Ce", "tags": "10001011101011000110110111110011001110110101000100010101111001010000100011221212111121222222212221121212211211221112122212211111111212221122122111111111111111111111111", "positions_angstrom": [[9.04, 5.579, 12.565], [0.514, 7.755, 7.833], [7.578, 5.099, 5.872], [5.448, 2.96, 7.226], [8.185, 0.628, 10.823], [6.96, 9.418, 5.655], [3.973, 6.278, 10.777], [5.532, 6.002, 11.007], [3.05, 9.633, 9.843], [1.35, 4.02, 5.288], [2.386, 8.437, 10.729], [0.034, 3.964, 6.272], [2.876, 0.429, 10.792], [1.903, 7.394, 13.211], [3.249, 5.728, 5.518], [6.077, 6.374, 8.126], [7.47, 6.648, 5.298], [9.874, 6.248, 9.589], [9.513, 1.248, 10.049], [3.808, 7.034, 6.282], [6.005, 7.38, 13.496], [9.666, 2.821, 10.313], [5.039, 7.69, 5.453], [6.808, 1.122, 11.517], [0.312, 0.513, 10.71], [5.771, 1.363, 10.281], [6.247, 7.173, 11.849], [6.058, 3.688, 13.048], [6.71, 7.757, 7.559], [0.316, 5.029, 7.464], [5.221, 0.587, 8.981], [0.643, 4.033, 15.581], [4.504, 6.445, 7.656], [2.979, 3.756, 7.359], [3.589, 1.904, 16.422], [1.503, 9.911, 12.772], [9.992, 7.158, 15.061], [4.164, 3.02, 8.183], [1.567, 0.665, 11.723], [7.52, 7.5, 13.956], [4.05, 3.232, 5.035], [2.03, 5.915, 9.09], [5.555, 2.891, 5.62], [1.435, 8.446, 12.079], [9.461, 0.794, 8.466], [3.743, 1.508, 8.592], [9.966, 0.881, 6.936], [4.649, 9.624, 9.442], [0.534, 10.145, 6.624], [2.902, 4.169, 5.768], [2.411, 9.718, 8.363], [6.413, 6.113, 9.667], [6.595, 4.036, 5.108], [4.623, 3.454, 13.884], [0.008, 2.388, 6.66], [5.192, 6.136, 14.109], [9.681, 4.18, 14.949], [2.163, 4.633, 11.438], [6.85, 2.499, 12.338], [0.559, 6.25, 8.474], [9.084, 4.483, 5.706], [5.344, 10.124, 13.891], [1.488, 8.949, 7.278], [4.063, 4.03, 9.499], [8.576, 0.774, 6.126], [6.12, 1.372, 5.445], [6.996, 5.216, 7.407], [7.029, 0.372, 6.381], [2.964, 5.11, 10.126], [2.605, 8.134, 6.392], [6.599, 0.377, 8.005], [6.583, 7.89, 5.934], [8.482, 5.837, 14.749], [0.64, 7.717, 18.01], [6.695, 5.706, 23.957], [1.776, 0.458, 22.151], [7.143, 5.822, 18.487], [2.887, 9.205, 22.433], [5.94, 10.069, 15.39], [9.553, 3.957, 21.952], [3.262, 0.385, 18.361], [4.583, 3.947, 19.777], [5.748, 2.205, 19.791], [9.648, 4.066, 19.844], [4.253, 2.208, 23.921], [1.91, 9.263, 18.663], [0.301, 0.455, 23.538], [4.306, 0.459, 21.957], [9.502, 2.208, 23.912], [2.89, 2.208, 22.442], [8.137, 5.706, 22.429], [9.5, 5.711, 23.908], [6.697, 9.201, 23.957], [5.709, 9.235, 20.146], [1.444, 2.206, 23.965], [5.552, 0.452, 23.542], [4.304, 3.955, 21.958], [8.777, 2.187, 20.217], [1.645, 4.129, 14.236], [7.022, 3.954, 22.15], [4.573, 7.448, 19.85], [5.55, 7.453, 23.535], [3.154, 7.523, 18.441], [5.551, 3.954, 23.543], [8.139, 2.205, 22.435], [0.408, 9.172, 20.087], [7.281, 5.751, 16.359], [1.773, 3.956, 22.152], [8.393, 7.548, 18.309], [5.713, 0.14, 17.992], [9.551, 7.455, 21.946], [7.023, 0.454, 22.148], [0.342, 5.813, 19.978], [5.807, 4.24, 18.024], [2.124, 2.183, 18.049], [0.298, 3.956, 23.54], [7.073, 9.149, 18.644], [2.887, 5.708, 22.435], [1.443, 5.708, 23.959], [9.555, 0.46, 21.95], [0.862, 5.267, 16.599], [4.301, 7.453, 21.951], [6.696, 2.202, 23.961], [4.584, 0.508, 19.885], [8.393, 0.236, 18.239], [0.784, 3.45, 18.927], [9.68, 0.355, 19.783], [3.192, 2.194, 20.227], [5.877, 7.524, 18.228], [8.361, 5.774, 20.27], [9.56, 2.042, 13.078], [0.298, 7.455, 23.532], [8.373, 9.206, 20.297], [1.77, 7.456, 22.14], [4.253, 9.204, 23.907], [8.137, 9.205, 22.427], [4.242, 0.048, 16.457], [0.773, 0.666, 18.575], [7.021, 7.455, 22.14], [1.445, 9.203, 23.957], [9.766, 7.514, 19.769], [9.502, 9.206, 23.903], [4.252, 5.708, 23.913], [3.207, 5.643, 20.315], [1.899, 5.64, 18.502], [3.155, 9.249, 20.322], [2.957, 6.22, 15.38], [10.403, 8.183, 11.665], [6.547, 2.546, 16.135], [6.242, 0.071, 12.612], [8.777, 7.04, 11.218], [5.619, 4.62, 11.787], [2.835, 2.215, 14.416], [5.699, 5.708, 20.027], [1.758, 2.005, 12.555], [5.66, 4.453, 15.842], [3.146, 5.601, 13.378], [2.53, 9.368, 16.496], [4.944, 8.59, 13.52], [8.447, 4.129, 18.273], [7.041, 4.388, 14.096], [3.272, 3.935, 18.2], [3.96, 0.422, 14.216], [1.336, 7.584, 15.674], [1.166, 2.62, 16.197], [10.328, 3.506, 12.349], [7.168, 2.23, 17.954]]}, "structure_after_r2SCAN": {"cell_angstrom": [10.5, 10.5, 29.0], "elements": "O O Si O O O O Si Si O O Si O O O Si O O Si Si Si O O Si O O O Si O O Si Si O O O O O Si Si O O O Si Si O O Si O O Si O O O O O O O O O Si O Si Si O O O O Si Si O O Si Hf O O O Hf Hf O O O Hf O Hf O Hf Hf O O Hf Hf O O O O Hf O O O O Hf Hf O Hf Hf O O O O O O O O O Hf Hf Hf Hf O O O O O Hf O O Hf O O O O Hf O O O Hf Hf O O O Hf O O O Ce O O O O O Ce O Lu O O Lu Ce O O O O O O Ce O Ce Ce", "tags": "10001011101011000110110111110011001110110101000100010101111001010000100011221212111121222222212221121212211211221112122212211111111212221122122111111111111111111111111", "positions_angstrom": [[9.366, 5.584, 12.55], [0.514, 7.755, 7.833], [7.578, 5.099, 5.872], [5.448, 2.96, 7.226], [8.282, 0.632, 10.771], [6.96, 9.418, 5.655], [4.04, 6.2, 10.842], [5.613, 5.944, 11.007], [3.093, 9.632, 9.822], [1.35, 4.02, 5.288], [2.462, 8.408, 10.689], [0.034, 3.964, 6.272], [2.954, 0.401, 10.805], [1.942, 7.365, 13.114], [3.249, 5.728, 5.518], [6.077, 6.374, 8.126], [7.47, 6.648, 5.298], [9.866, 6.25, 9.581], [9.583, 1.315, 10.03], [3.808, 7.034, 6.282], [6.206, 7.313, 13.537], [9.677, 2.888, 10.291], [5.039, 7.69, 5.453], [6.893, 1.065, 11.452], [0.424, 0.663, 10.716], [5.824, 1.38, 10.259], [6.287, 7.111, 11.878], [6.288, 3.674, 13.032], [6.71, 7.757, 7.559], [0.316, 5.029, 7.464], [5.236, 0.6, 8.975], [1.04, 4.16, 15.639], [4.504, 6.445, 7.656], [2.979, 3.756, 7.359], [4.158, 2.093, 16.334], [1.551, 9.878, 12.747], [10.24, 7.243, 15.054], [4.164, 3.02, 8.183], [1.667, 0.679, 11.757], [7.771, 7.435, 13.809], [4.05, 3.232, 5.035], [2.021, 5.908, 9.139], [5.555, 2.891, 5.62], [1.48, 8.433, 12.006], [9.461, 0.794, 8.466], [3.743, 1.508, 8.592], [9.966, 0.881, 6.936], [4.682, 9.626, 9.407], [0.534, 10.145, 6.624], [2.902, 4.169, 5.768], [2.411, 9.718, 8.363], [6.442, 6.143, 9.656], [6.595, 4.036, 5.108], [4.875, 3.508, 13.883], [0.008, 2.388, 6.66], [5.445, 6.072, 14.215], [10.075, 4.224, 14.975], [2.217, 4.6, 11.481], [6.923, 2.346, 12.414], [0.559, 6.25, 8.474], [9.084, 4.483, 5.706], [5.606, 10.061, 13.797], [1.488, 8.949, 7.278], [4.079, 4.03, 9.495], [8.576, 0.774, 6.126], [6.12, 1.372, 5.445], [6.996, 5.216, 7.407], [7.029, 0.372, 6.381], [2.978, 5.089, 10.158], [2.605, 8.134, 6.392], [6.599, 0.377, 8.005], [6.583, 7.89, 5.934], [8.845, 5.835, 14.675], [1.286, 7.948, 17.873], [7.459, 5.896, 23.852], [2.54, 0.648, 22.046], [7.823, 5.968, 18.378], [3.651, 9.395, 22.328], [6.382, 10.085, 15.209], [10.317, 4.146, 21.848], [3.976, 0.558, 18.296], [5.288, 4.121, 19.681], [6.478, 2.345, 19.723], [10.381, 4.272, 19.738], [5.017, 2.398, 23.816], [2.624, 9.446, 18.578], [1.064, 0.644, 23.433], [5.07, 0.648, 21.852], [10.265, 2.397, 23.808], [3.654, 2.397, 22.337], [8.901, 5.895, 22.324], [10.264, 5.9, 23.804], [7.46, 9.391, 23.853], [6.455, 9.404, 20.057], [2.208, 2.396, 23.86], [6.315, 0.642, 23.437], [5.067, 4.145, 21.853], [9.52, 2.373, 20.095], [2.018, 4.231, 14.273], [7.786, 4.143, 22.045], [5.276, 7.617, 19.748], [6.314, 7.642, 23.43], [3.838, 7.723, 18.347], [6.315, 4.144, 23.438], [8.903, 2.394, 22.33], [1.129, 9.334, 19.992], [7.677, 5.792, 16.272], [2.537, 4.146, 22.047], [9.079, 7.694, 18.184], [6.417, 0.287, 17.875], [10.314, 7.644, 21.841], [7.787, 0.644, 22.043], [1.083, 6.025, 19.824], [6.539, 4.309, 18.024], [2.832, 2.372, 18.034], [1.062, 4.145, 23.436], [7.777, 9.307, 18.534], [3.651, 5.897, 22.33], [2.206, 5.898, 23.854], [10.318, 0.649, 21.845], [1.243, 5.424, 16.613], [5.065, 7.643, 21.846], [7.46, 2.392, 23.856], [5.342, 0.655, 19.785], [9.117, 0.392, 18.144], [1.555, 3.675, 18.888], [10.398, 0.522, 19.697], [3.908, 2.413, 20.08], [6.565, 7.69, 18.137], [9.096, 5.958, 20.163], [9.755, 2.003, 13.079], [1.062, 7.645, 23.428], [9.099, 9.372, 20.186], [2.534, 7.646, 22.036], [5.017, 9.393, 23.803], [8.901, 9.394, 22.322], [4.843, 0.234, 16.384], [1.492, 0.866, 18.533], [7.785, 7.645, 22.035], [2.209, 9.392, 23.853], [10.464, 7.686, 19.655], [10.266, 9.396, 23.798], [5.015, 5.898, 23.808], [3.937, 5.816, 20.18], [2.61, 5.837, 18.316], [3.902, 9.432, 20.226], [3.133, 6.555, 15.32], [10.453, 8.224, 11.545], [7.055, 2.553, 16.122], [6.374, -0.143, 12.401], [8.826, 7.018, 11.251], [5.89, 4.55, 11.711], [3.141, 2.266, 14.418], [6.429, 5.883, 19.93], [1.959, 1.972, 12.635], [6.044, 4.377, 15.888], [3.342, 5.726, 13.421], [3.078, 9.605, 16.439], [5.122, 8.508, 13.624], [9.173, 4.305, 18.163], [7.346, 4.38, 14.007], [4.024, 4.164, 17.994], [4.312, 0.475, 14.172], [1.559, 7.93, 15.607], [1.654, 2.766, 16.239], [10.529, 3.456, 12.335], [7.904, 2.368, 17.894]]}, "run_times": ["melt and quench of 2 cells with the learned potential PET-MAD, 64 runs (167 atoms): 2,022 to 11,481 s each on 4 vCPUs (AMD EPYC, Intel Xeon).", "r²SCAN relaxation, 128 runs (167 atoms): 419 to 11,751 s each on 16 vCPUs (AMD EPYC, Intel Xeon).", "HSE06 single point, 4 runs (167 atoms): 603 to 1,278 s each on 16 vCPUs (AMD EPYC, Intel Xeon)."]}